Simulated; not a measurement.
{"formula": "MnIr3Ga2", "space_group": "Cmmm", "property": "relaxed structure and formation energy", "method": {"name": "r²SCAN", "program": "our DFT code", "known_error": "On magnetic metals in our tests, it missed measured formation enthalpies by 0.08 eV per atom and volumes by 2% on average. Its competing phases and elements may have used any of our builds. Put on one zero, their energies agreed within 0.13 meV per atom in nine of ten, but about one magnetic run in fifty ended in another state."}, "notes": ["A learned potential took the relaxation's first steps, and DFT finished it. No distortion of lower symmetry was looked for, except any that an order of spins or orbitals brings, so the crystal may be unstable against one.", "The values with spin–orbit coupling rest on a further run, with no atom moved and the spins started along c. All the others leave it out. In our tests on six compounds, our DFT code and VASP differed by 0.01 eV per atom on average in the coupling's effect on the formation energy.", "The hull is built from a list of measured and predicted phases of these elements, in the same method. Most of those were relaxed by a learned potential and then loosely by DFT, which in a few left the potential's cell as it was.", "In our tests the cohesive energies of 22 transition metals missed by 0.4 eV per atom on average, and a compound carries its elements' errors in proportion.", "The states at the Fermi level are averaged over about 0.1 eV.", "A label such as Ir1 counts that element's sites, in the structure's order.", "The formation energy is relative to antiferromagnetic δ-Mn (lower in r²SCAN than its usual form), fcc Ir and α-Ga.", "Our list of phases has no other structure of this formula, so none was compared.", "r²SCAN can give a metal moments that are too large, or that the real one lacks, and can choose the wrong order."], "values": {"formation_energy_eV_per_atom": -0.488, "energy_above_hull_meV_per_atom": 6, "cohesive_energy_eV_per_atom": 5.53, "band_gap_eV": 0.0, "states_at_fermi_level_per_eV_per_atom": 0.24, "unenhanced_sommerfeld_coefficient_mJ_per_K2_per_mol_of_atoms": 0.57, "density_g_per_cm3": 15.37, "volume_Å3_per_atom": 13.88, "magnetic_order": "antiferromagnetic", "kind_of_order_is_decided_in_this_method": true, "net_moment_μB_per_formula_unit": 0.0, "formation_energy_with_spin_orbit_eV_per_atom": -0.463, "band_gap_with_spin_orbit_eV": 0.0, "states_at_fermi_level_with_spin_orbit_per_eV_per_atom": 0.26, "dimensions_of_bonding": 3, "is_polar": false, "nearest_neighbours_Å": {"Ir–Ga": 2.58, "Mn–Ir": 2.64}, "neighbours": {"Mn": "8 Ir (4 at 2.64 and 4 at 2.65 Å), 2 Mn at 3.00 Å and 4 Ga (2 at 3.03 and 2 at 3.05 Å)", "Ir1": "6 Ga (2 at 2.61, 2 at 2.62 and 2 at 2.63 Å), 2 Mn at 2.65 Å and 6 Ir (1 at 2.99, 4 at 3.01 and 1 at 3.07 Å)", "Ir2": "5 Ga (1 at 2.58, 2 at 2.60 and 2 at 2.62 Å), 3 Mn (2 at 2.64 and 1 at 2.65 Å) and 6 Ir at 2.96 to 3.10 Å", "Ga1": "8 Ir (4 at 2.62 and 4 at 2.63 Å), 2 Ga at 3.03 Å and 4 Mn at 3.05 Å", "Ga2": "8 Ir (4 at 2.58 and 4 at 2.61 Å) and 6 Ga (2 at 3.03 and 4 at 3.04 Å)", "Ga3": "8 Ir (4 at 2.60 and 4 at 2.62 Å), 4 Ga (2 at 3.01 and 2 at 3.04 Å) and 2 Mn at 3.03 Å"}, "lowest_mixture_of_other_formulas": [{"formula": "MnIr4Ga3", "space_group": "I4/mmm", "share_of_atoms": 0.667, "formation_energy_eV_per_atom": -0.489, "structure_is_by_analogy": true}, {"formula": "Ir2MnGa", "space_group": "Fm-3m", "share_of_atoms": 0.333, "formation_energy_eV_per_atom": -0.503, "structure_is_from": "the Materials Project"}], "energy_above_that_mixture_meV_per_atom": 6}, "structure": {"cell": {"a": 4.281, "b": 12.855, "c": 6.055}, "sites": [["Mn", "4i", 0, 0.1685, 0], ["Ir", "4k", 0, 0, 0.2533], ["Ir", "8n", 0, 0.3357, 0.2556], ["Ga", "2b", 0.5, 0, 0], ["Ga", "2c", 0.5, 0, 0.5], ["Ga", "4j", 0, 0.1676, 0.5]], "relaxed_in": "r²SCAN", "before_relaxation": {"source": "a calculated one from the Alexandria database", "space_group": "Cmmm", "cell": {"a": 4.327, "b": 12.974, "c": 6.079}, "sites": [["Mn", "4i", 0, 0.1682, 0], ["Ir", "4k", 0, 0, 0.2524], ["Ir", "8n", 0, 0.3346, 0.2527], ["Ga", "2b", 0.5, 0, 0], ["Ga", "2c", 0.5, 0, 0.5], ["Ga", "4j", 0, 0.1673, 0.5]]}}, "notes_on_the_results": {"notes": ["Its electrons could fill whole bands, but these overlap the next by at least 1.24 eV."]}, "run_times": {"relaxation_and_ground_state": ["The learned potential PET-OMat, first guess at the structure, which DFT may not use (12 atoms): 10 s on 4 vCPUs (AMD EPYC).", "Our DFT code, r²SCAN single point, 3 runs (12 atoms, spin-polarised): from 15 s (72 k-points) to 26 s (192 k-points, light settings) on 4 vCPUs (AMD EPYC), summing to 61 s.", "Our DFT code, r²SCAN single point, 13 runs (spin-polarised): from 10 s (24 atoms, 96 k-points, light settings) to 47 s (24 atoms, 288 k-points) on 16 vCPUs (AMD EPYC), summing to 4.0 min.", "Our DFT code, r²SCAN relaxation, 5 runs (spin-polarised): from 19 s (12 atoms, 216 k-points, 5 steps) to 80 s (24 atoms, 288 k-points, 4 steps) on 16 vCPUs (AMD EPYC), summing to 3.2 min.", "Our DFT code, r²SCAN single point with band energies (24 atoms, 288 k-points, bands at 114 k-points, spin-polarised): 73 s on 16 vCPUs (AMD EPYC).", "Our DFT code, r²SCAN single point with density of states (24 atoms, 81 k-points, 648-point k-mesh for the density of states, spin-polarised): 52 s on 16 vCPUs (AMD EPYC).", "Our DFT code, r²SCAN+SOC single point with density of states (24 atoms, 81 k-points, 648-point k-mesh for the density of states): 2.5 min on 16 vCPUs (AMD EPYC).", "Together these used 3.2 vCPU-hours."]}}